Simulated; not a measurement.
{"formula": "MnSe2I12", "space_group": "C2/m", "property": "relaxed structure and formation energy", "method": {"name": "r²SCAN+U+rVV10 (U = 1.7 eV on Mn)", "program": "dft", "known_error": "On oxides and halides with a U in our tests, it missed measured formation enthalpies by 0.03 eV per atom and volumes by 2% on average. Its competing phases and elements may have used any of our builds. Put on one zero, their energies agreed within 0.13 meV per atom in nine of ten, but about one magnetic run in fifty ended in another state."}, "notes": ["The values with spin–orbit coupling rest on a further run, with no atom moved and the spins started along c. All the others leave it out.", "The hull is built from a list of measured and predicted phases of these elements, in the same method. Most of those were relaxed by a learned potential and then loosely by DFT, which in a few left the potential's cell as it was.", "The energies of the metals with a U, and of O₂, F₂ and Cl₂, each have a shift that is fitted to measured formation enthalpies.", "The states at the Fermi level are averaged over about 0.1 eV.", "A label such as I1 counts that element's sites, in the structure's order.", "Our list of phases has no other structure of this formula, so none was compared.", "r²SCAN+U+rVV10 can choose the wrong magnetic order, or give one to a crystal that really has none."], "caution": "Some of these results are doubtful; see the notes after them.", "values": {"formation_energy_eV_per_atom": -0.073, "energy_above_hull_meV_per_atom": 100, "band_gap_eV": 0.0, "states_at_fermi_level_per_eV_per_atom": 0.32, "unenhanced_sommerfeld_coefficient_mJ_per_K2_per_mol_of_atoms": 0.75, "density_g_per_cm3": 4.13, "volume_Å3_per_atom": 46.5, "magnetic_order": "ferromagnetic", "kind_of_order_is_decided_in_this_method": false, "net_moment_μB_per_formula_unit": 4.5, "formation_energy_with_spin_orbit_eV_per_atom": -0.075, "band_gap_with_spin_orbit_eV": 0.0, "states_at_fermi_level_with_spin_orbit_per_eV_per_atom": 0.34, "dimensions_of_bonding": 3, "is_polar": false, "nearest_neighbours_Å": {"Se–I": 2.67, "Mn–I": 2.81}, "neighbours": {"Mn": "6 I (4 at 2.81 and 2 at 3.09 Å) [MnI₆ octahedron, uneven bonds, angles 86 to 94°]", "Se": "4 I (2 at 2.67, 1 at 2.71 and 1 at 2.88 Å)", "I1": "1 Se at 2.71 Å and 1 I at 2.98 Å (Se–I–I 159°)", "I2": "1 Se at 2.88 Å, 1 I at 2.98 Å and 1 Mn at 3.09 Å", "I3": "1 Mn at 2.81 Å and 1 I at 2.98 Å (Mn–I–I 111°)", "I4": "1 Se at 2.67 Å and 1 I at 2.98 Å (Se–I–I 176°)"}, "lowest_mixture_of_other_formulas": [{"formula": "SeI3", "space_group": "C2/m", "share_of_atoms": 0.533, "formation_energy_eV_per_atom": -0.006, "structure_is_from": "OQMD"}, {"formula": "I2", "share_of_atoms": 0.267}, {"formula": "MnI2", "space_group": "P-3m1", "share_of_atoms": 0.2, "formation_energy_eV_per_atom": -0.848, "structure_is_from": "the Materials Project"}], "energy_above_that_mixture_meV_per_atom": 100}, "structure": {"cell": {"a": 13.143, "b": 12.702, "c": 8.37, "beta": 93.43}, "sites": [["Mn", "2a", 0, 0, 0], ["Se", "4i", 0.2784, 0, 0.7657], ["I", "4i", 0.2163, 0, 0.4505], ["I", "4i", 0.2309, 0, 0.0969], ["I", "8j", 0.0442, 0.1507, 0.7688], ["I", "8j", 0.0981, 0.3326, 0.2236]], "relaxed_in": "r²SCAN+U+rVV10 (U = 1.7 eV on Mn)", "before_relaxation": {"source": "a calculated one, made by putting other elements into a structure from the Materials Project or the Crystallography Open Database and relaxing it with the learned potential PET-OMat", "space_group": "R-3m", "cell": {"a": 12.582, "c": 18.743}, "sites": [["Mn", "3a", 0, 0, 0], ["Se", "6c", 0, 0, 0.2801], ["I", "18h", 0.0983, 0.9017, 0.086], ["I", "18h", 0.1103, 0.8897, 0.6597]]}}, "notes_on_the_results": {"notes": ["A learned potential took the relaxation's first steps, and DFT finished it. Its relaxation looked for no distortion of lower symmetry, except any that an order of spins or orbitals brings. A separate calculation of its harmonic phonons, in the same method, gave an imaginary mode. That may mean that the crystal would distort at 0 K, but in a metal or a magnet it can also be only an error of that calculation. These values are for the structure as given.", "The crystal's relaxation moved far from the starting structure.", "The crystal's relaxation began in space group R-3m with 15 atoms in the primitive cell, and didn't keep that symmetry.", "Through its 6 I, Mn shares corners with 2 Se. Through its 4 I, Se shares a corner with 1 Mn.", "The crystal's strongest bonds, judged by their lengths, formed layers before its relaxation, and now form a three-dimensional network. A bond that joins them, Se–I, has shortened from 4.22 to 2.88 Å.", "The formation energy is relative to Mn's fitted energy, trigonal Se and solid I₂.", "The magnetic order is undecided, since the orders that were compared may have ended in different structures or states.", "Occupations of the d shells' natural orbitals, out of 1 for each spin, with U = 1.7 eV on Mn: Mn, majority 1.00 × 3, 0.99, 0.94 and minority 0.16, 0.09, 0.04, 0.03, 0.02.", "The electrons with a U may settle in several states, and this is the lowest that a search found in this cell.", "The crystal comes out as a metal with its U, which suits insulators: a U favours moments, and an order of charges or orbitals that would open a gap can be missed."]}, "run_times": {"relaxation_and_ground_state": ["r²SCAN+U+rVV10 single point, 33 runs (spin-polarised): from 11 s (15 atoms, 32 k-points, light settings) to 2.0 min (60 atoms, 16 k-points, light settings) on 16 vCPUs, summing to 17 min.", "r²SCAN+U+rVV10 single point, 4 runs (15 atoms, spin-polarised, light settings): from 21 s (8 k-points) to 75 s (32 k-points) on 4 vCPUs (Intel Xeon), summing to 2.6 min.", "r²SCAN+U+rVV10 search for the lowest filling of the orbitals, 3 runs (15 atoms, 4 k-points, spin-polarised, light settings): 45 to 83 s each on 4 vCPUs (Intel Xeon), summing to 3.2 min.", "r²SCAN+U+rVV10 relaxation, 12 runs (spin-polarised): from 43 s (15 atoms, 3×3×3 k-mesh, 11 steps) to 16 min (30 atoms, 36 k-points, 18 steps) on 16 vCPUs (Intel Xeon), summing to 58 min.", "r²SCAN+U+rVV10 relaxation (30 atoms, 4×4×4 k-mesh, spin-polarised, 9 steps): 61 min on 32 vCPUs (Intel Xeon).", "r²SCAN+U+rVV10 single point (30 atoms, 4×4×4 k-mesh, spin-polarised): 6.7 min on 32 vCPUs (Intel Xeon).", "r²SCAN+U+rVV10 single point with band energies (15 atoms, 128 k-points, bands at 113 k-points, spin-polarised): 3.1 min on 16 vCPUs (Intel Xeon).", "r²SCAN+U+rVV10 single point with density of states (15 atoms, 32 k-points, 256-point k-mesh for the density of states, spin-polarised): 60 s on 16 vCPUs (Intel Xeon).", "r²SCAN+U+rVV10+SOC single point with density of states (15 atoms, 32 k-points, 256-point k-mesh for the density of states): 2.1 min on 16 vCPUs (Intel Xeon).", "Together these used 58 vCPU-hours."]}}